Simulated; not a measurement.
{"formula": "PuPS4", "space_group": "P-1", "property": "relaxed structure and formation energy", "method": {"name": "r²SCAN+rVV10", "program": "dft", "known_error": "On compounds of Pa to Cm in our tests, with or without rVV10, it missed over 50 measured formation enthalpies by 0.07 to 0.08 eV per atom and 147 volumes by 2.2% on average."}, "notes": ["The values with spin–orbit coupling rest on a further run, with no atom moved and the spins started along c. All the others leave it out. With Pa to Cm we haven't tested the coupling's effect on the formation energy against measurement, and it can differ much between functionals and between programs.", "The hull is built from a list of measured and predicted phases of these elements, in the same method. Most of those were relaxed by a learned potential and then loosely by DFT, which in a few left the potential's cell as it was.", "In our tests the cohesive energies of Th to Cm missed by up to 1 eV per atom.", "The density takes Pu's mass number as 244.", "A label such as S1 counts that element's sites, in the structure's order.", "A partly filled 5f shell has several states in r²SCAN, and a calculation can end in one that is up to 0.1 eV per atom above the lowest, with another gap and another ranking of the magnetic orders.", "The moments on plutonium are the spins alone, without the orbital moment, which opposes the spin and is usually as large or larger. The real moments on plutonium, and their order, may be quite different, or they may vanish. With five 5f electrons plutonium's real moment is about 1 μB at most, and with six it is zero, so a larger spin here doesn't mean a larger real moment.", "Plutonium has no stable isotope, so this crystal is radioactive.", "With spin–orbit coupling a gap in r²SCAN+rVV10 is usually too narrow, so it needn't be nearer the real one than the gap without.", "r²SCAN+rVV10 can choose the wrong magnetic order, or give one to a crystal that really has none."], "caution": "Some of these results are doubtful; see the notes after them.", "structure": {"cell": {"a": 6.542, "b": 6.509, "c": 6.857, "alpha": 86.42, "beta": 86.75, "gamma": 84.39}, "sites": [["Pu", "2i", 0.2169, 0.214, 0.0672], ["P", "2i", 0.2951, 0.7576, 0.7876], ["S", "2i", 0.0973, 0.0182, 0.7359], ["S", "2i", 0.1146, 0.5223, 0.7543], ["S", "2i", 0.3669, 0.7595, 0.079], ["S", "2i", 0.4489, 0.2578, 0.3871]], "relaxed_in": "r²SCAN+rVV10", "before_relaxation": {"source": "a calculated one from the Alexandria database", "space_group": "P-1", "cell": {"a": 6.533, "b": 6.55, "c": 7.768, "alpha": 87.8, "beta": 87.53, "gamma": 82.69}, "sites": [["Pu", "2i", 0.2123, 0.2109, 0.0585], ["P", "2i", 0.2976, 0.7524, 0.8094], ["S", "2i", 0.0884, 0.0113, 0.7642], ["S", "2i", 0.1215, 0.515, 0.782], ["S", "2i", 0.3741, 0.7652, 0.0655], ["S", "2i", 0.4446, 0.2634, 0.3432]]}}, "values": {"formation_energy_eV_per_atom": -1.092, "energy_above_hull_meV_per_atom": 5, "cohesive_energy_eV_per_atom": 4.35, "band_gap_eV": 0.71, "gap_is_direct": true, "least_direct_gap_eV": 0.71, "density_g_per_cm3": 4.62, "volume_Å3_per_atom": 24.14, "magnetic_order": "ferromagnetic", "kind_of_order_is_decided_in_this_method": false, "net_moment_μB_per_formula_unit": 5.0, "formation_energy_with_spin_orbit_eV_per_atom": -1.076, "band_gap_with_spin_orbit_eV": 0.6, "dimensions_of_bonding": 2, "is_polar": false, "nearest_neighbours_Å": {"P–S": 2.0, "Pu–S": 2.78}, "neighbours": {"Pu": "7 S at 2.78 to 3.02 Å [1 more S at 3.78 Å]", "P": "4 S at 2.00 to 2.08 Å", "S1": "1 P at 2.06 Å and 2 Pu at 2.86 and 2.89 Å", "S2": "1 P at 2.05 Å and 2 Pu at 2.90 and 2.91 Å", "S3": "1 P at 2.08 Å and 2 Pu at 2.86 and 3.02 Å", "S4": "1 P at 2.00 Å and 1 Pu at 2.78 Å"}, "lowest_mixture_of_other_formulas": [{"formula": "PuP2S6", "space_group": "P4_2/m", "share_of_atoms": 0.75, "formation_energy_eV_per_atom": -0.81, "structure_is_by_analogy": true}, {"formula": "Pu3S5", "space_group": "Pnma", "share_of_atoms": 0.133, "formation_energy_eV_per_atom": -2.043, "structure_is_by_analogy": true}, {"formula": "Pu2S5", "space_group": "P4_2/nmc", "share_of_atoms": 0.117, "formation_energy_eV_per_atom": -1.601, "structure_is_by_analogy": true}], "energy_above_that_mixture_meV_per_atom": -25}, "notes_on_the_results": {"notes": ["DFT reaches this structure both by itself and after a learned potential has taken the relaxation's first steps. No distortion of lower symmetry was looked for, except any that an order of spins or orbitals brings, so the crystal may be unstable against one.", "Through its 7 S, Pu shares edges with 3 Pu and 3 P, and a corner with 1 P. Through its 4 S, P shares edges with 3 Pu, and a corner with 1 Pu.", "The strongest bonds, judged by their lengths, form layers, and the shortest contact between those is S–S at 3.57 Å.", "The formation energy is relative to distorted δ-Pu (not its usual form, antiferromagnetic in r²SCAN+rVV10, unlike the real metal), black P (measured enthalpies usually start from red P or else from white P, which lies higher) and orthorhombic S₈.", "The crystal lies 5 meV per atom above another structure of this formula, one built by analogy with a form of LuPS₄, in space group P2_1/c. That structure has a formation energy of −1.097 eV per atom and 24.5 Å³ per atom, and is listed with 24 atoms in its primitive cell. On its own mesh of k-points, that structure's gap is 0.7 eV in r²SCAN+rVV10 (a full calculation may find another magnetic order, and a gap that differs by about 1 eV).", "The magnetic order is undecided, since the lowest states are too close to rank with confidence.", "The band gap is direct, at Γ. Both edges of the gap belong to the majority spin. The valence bands are as high at the zone-boundary point k = (0.5, 0, 0.5), to within 0.01 eV. The conduction bands are as low at the zone-boundary point k = (0, 0, 0.5), to within 0.01 eV. r²SCAN puts the filled 5f levels of plutonium too high and the empty ones too low, so the real gap may be much wider than r²SCAN's. Here k is in the reciprocal axes of the conventional cell.", "Spin–orbit coupling changes the gap by at most a third, and on average narrows the direct gaps by under a third of the least one, so the bands are taken not to be inverted by it."]}, "run_times": {"relaxation_and_ground_state": ["The learned potential PET-OMat, first guess at the structure, which DFT may not use (12 atoms): 9 s on 4 vCPUs (Intel Xeon).", "r²SCAN+rVV10 single point, 25 runs (spin-polarised): from 30 s (12 atoms, 48 k-points, light settings) to 4.8 min (12 atoms, 96 k-points, light settings) on 4 vCPUs, summing to 54 min.", "r²SCAN+rVV10 single point, 3 runs (spin-polarised, light settings): from 26 s (24 atoms, 24 k-points) to 4.8 min (48 atoms, 12 k-points) on 16 vCPUs, summing to 5.9 min.", "r²SCAN+rVV10 single point, 2 runs (24 atoms, spin-polarised, light settings): 6 s (24 k-points) and 10 s (48 k-points) on one H100 GPU.", "r²SCAN+rVV10 relaxation, 4 runs (12 atoms, spin-polarised): from 89 s (36 k-points, 2 steps) to 29 min (60 k-points, 19 steps) on 4 vCPUs, summing to 49 min.", "r²SCAN+rVV10 relaxation, 2 runs (spin-polarised, 2 steps): 16 s (12 atoms, 144 k-points) and 6.7 min (48 atoms, 48 k-points) on one H100 GPU.", "r²SCAN+rVV10 relaxation, 2 runs (spin-polarised, 2 steps): 2.3 min (12 atoms, 160 k-points) and 4.3 min (24 atoms, 80 k-points) on 16 vCPUs (Intel Xeon).", "r²SCAN+rVV10 relaxation (48 atoms, 40 k-points, spin-polarised, 10 steps): 1.9 h on 32 vCPUs (Intel Xeon).", "r²SCAN+rVV10 relaxation, with its SCF unconverged (48 atoms, 40 k-points, spin-polarised): 20 min on 16 vCPUs (Intel Xeon).", "r²SCAN+rVV10 single point with band energies, 2 runs (12 atoms, spin-polarised): 43 s (48 k-points, bands at 19 k-points) and 91 s (160 k-points, bands at 197 k-points) on 16 vCPUs (AMD EPYC).", "r²SCAN+rVV10 single point with band energies (12 atoms, 160 k-points, bands at 51 k-points, spin-polarised): 5.4 min on 4 vCPUs (Intel Xeon Platinum 8175M).", "r²SCAN+rVV10+SOC single point with band energies (12 atoms, 48 k-points, bands at 19 k-points): 8.4 min on 4 vCPUs (Intel Xeon 6975P-C).", "r²SCAN+rVV10+SOC single point with band energies (12 atoms, 48 k-points, with a search for the band edges over many further k-points): 38 s on one H100 GPU.", "Together these used 78 vCPU-hours and 7.9 min of an H100."]}}